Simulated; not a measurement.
{"formula": "AgSn2", "space_group": "I4/mmm", "property": "optical response and colour of a metal", "method": {"name": "r²SCAN", "program": "dft", "known_error": "In our tests on 21 metals, its reflectance near 633 nm missed the measured one by 4 percentage points in the median, but by 19 to 28 in copper, TiN and AuAl₂, and in an earlier test by 38 in VN."}, "notes": ["The spectrum is that of independent particles, without local fields or spin–orbit coupling. The free electrons' damping isn't calculated, but taken as 0.1 eV. The transitions between bands are smeared by 0.1 eV, and their lifetimes, which would smooth peaks and dips, are left out.", "A reflectance is a flat surface's at normal incidence, and the colour is that of its mirror reflection in daylight. They and ε are means over polarisations. The film is free-standing and has that mean ε, and the sunlight is AM1.5G. The sphere is far smaller than the wavelength, and a value for a range is a mean over photon energy.", "r²SCAN puts the filled d bands of Ag too high, so any transitions from them begin too low, in a true metal by some tenths of an eV.", "The lowest plasmon is taken as the first energy at which ε₁ rises through zero with an ε₂ under 2, or under 5 if that zero is sharp. The strongest peak of energy loss can lie far higher. Over 8 eV ε₁ often grazes zero, so the plasmon can be many eV wide, and another zero could have counted. Its energy hasn't been tested against measurement.", "The remaining notes are on the crystal's structure and ground state.", "r²SCAN puts grey tin, the reference for Sn, about 0.1 eV per atom too far below white tin, the metal (against the real difference in Mehl et al., arXiv:2010.07168). So a metal's formation energy can be about 0.1 eV too high for each Sn atom, as our fit to measured intermetallics also finds, with a wide scatter. That changes its energy above the hull only where elemental Sn is a competing phase."], "caution": "The crystal's structure or ground state is in some doubt; see the notes after the results.", "structure": {"cell": {"a": 3.229, "c": 13.643}, "sites": [["Ag", "2a", 0, 0, 0], ["Sn", "4e", 0, 0, 0.3521]], "relaxed_in": "r²SCAN", "starting_structure": "a calculated one from the Alexandria database"}, "values": {"unscreened_plasma_energy_of_free_electrons_eV": 7.96, "least_unscreened_plasma_energy_over_polarisations_eV": 6.57, "polarisation_of_plasmon_and_onset": "across c", "lowest_plasmon_eV": 12.77, "interband_onset_eV": null, "reflectance_percent": {"450 nm": 80, "550 nm": 83, "633 nm": 83, "650 nm": 82}, "permittivity_at_633_nm": {"ε1": -36, "ε2": 29}, "interband_ε2": {"0.5 eV": 64, "0.75 eV": 42, "1 eV": 47, "1.25 eV": 53, "1.5 eV": 55, "2 eV": 25, "3 eV": 8.1, "5 eV": 2.9}, "plasmonic_quality_−ε1/ε2_at_633_nm": 1.2, "colour_CIELAB": {"L*": 93, "a*": 0, "b*": 2, "C*": 2}, "sunlight_absorbed_by_an_opaque_piece_percent": 19, "daylight_through_a_10_nm_film_percent": 14, "width_of_hyperbolic_range_eV": 0.0, "absorption_of_a_small_sphere_in_water_um2_per_um3": {"400 to 700 nm": 7.5, "700 to 1350 nm": 2.1}, "mean_interband_ε2_from_800_to_2500_nm": 49}, "ground_state": {"method": "r²SCAN", "program": "dft", "energy_above_hull_meV_per_atom": 171, "magnetic_order": "none"}, "notes_on_the_results": {"notes": ["The free electrons' plasma energy is 7.96 eV (8.6 across c and 6.6 along c). The plasmon is given for light polarised across c, where the crystal conducts best. With the transitions between bands, the lowest plasmon lies at 12.77 eV, where that polarisation's ε₁ rises through zero and ε₂, with the free electrons' part, is 0.42.", "Up to 8 eV, the mean ε₂ of the transitions between bands has a local peak of 54 at 1.4 eV. For light polarised across c, the ε₂ of the transitions between bands is already over 1 at 0.3 eV, the lowest energy that is looked at, so no onset is given. A clear window, in which it stays under 1 just above the plasmon, is looked for only where the plasmon lies under 5 eV.", "At 633 nm, depending on the polarisation, it reflects 84% across c and 80% along c, a contrast of 4 points.", "The absorption of a small sphere of it in water has no strong, clear peak between 0.5 and 5 eV, but rises to 119 μm² per μm³ by 5 eV. The sphere's plasmon needs ε₁ near −3.5 and a small ε₂.", "The remaining notes are on the crystal's structure and ground state.", "The crystal's relaxation began in space group Fmmm with 3 atoms in the primitive cell, and ended within 0.03 Å of the higher symmetry of space group I4/mmm.", "Another structure of this formula, one built by analogy with a form of AuSn₂, in space group Pbca, lies 34 meV per atom below the crystal."]}, "run_times": {"this_property": ["r²SCAN single point with independent-particle optics (3 atoms, 800 k-points, 21 empty bands, k·p interpolation between the k-points): 11 min on 4 vCPUs (Intel Xeon)."]}}